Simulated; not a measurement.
{"formula": "BiSc(BO3)2", "space_group": "R-3", "property": "point defect", "of": {"defect": "Bi on Sc's site"}, "method": {"name": "r²SCAN supercell at one k-point, searched from several starting structures in PBEsol, corrected for its size, and set against HSE06's band edges", "program": "VASP 6.6.1, with our DFT code for the band edges and the permittivity, and pydefect 0.10.1 for the correction"}, "notes": ["Charges from +2 to 0 were calculated, in a supercell of 80 atoms whose images lie 9.9 Å apart. There, at one mean-value k-point, away from Γ, VASP relaxed ten defect structures with PBEsol, and then, with r²SCAN, the best at each charge that the defect held. A relaxation stops, often at its first step in the second functional, once it is predicted to gain under 4 meV more in the first or 8 meV in the second, and that gain is counted. One that runs out of steps may have up to 50 meV left. The size correction (after Kumagai and Oba) uses a static permittivity of 19 to 22 by axis.", "O₂ is taken as no richer than at 1000 K and 1 bar, and all else is at 0 K.", "Only the nearest neighbours are listed, so longer bonds may be left out. In such a compound of Bi, HSE06's gap may be too wide as well as too narrow, and the levels' depths err with it. The edges' error also passes into the formation energies of charged states, and of those with a shallow or localised carrier.", "The remaining notes are on the crystal's structure and ground state.", "With spin–orbit coupling a gap in r²SCAN is usually too narrow, so it needn't be nearer the real one than the gap without."], "caution": "Some of these results are doubtful; see the notes after them.", "values": {"host_band_gap_eV": 5.13, "stable_charges": [0], "further_charges_may_be_stable": true, "transition_levels": [], "formation_energy_with_fermi_level_at_valence_band_top_eV": {"0": 0.47}, "formation_energy_with_fermi_level_in_mid_gap_eV": 0.47, "growth_for_these_energies": {"favours_the_defect": "most", "chemical_potentials_from_elements_at_0_K_eV": {"Bi": -1.66, "Sc": -8.13}, "in_equilibrium_with": ["solid Bi₄O₃(BO₃)₂ from the Materials Project", "solid Bi₃B₅O₁₂ from the Materials Project"]}, "opposite_growth": {"chemical_potentials_from_elements_at_0_K_eV": {"Bi": 0.0, "Sc": -6.4}, "in_equilibrium_with": ["solid ScBO₃ from the Materials Project"], "adds_to_formation_energy_eV": 0.08}}, "structure": {"cell": {"a": 4.949, "c": 16.133}, "sites": [["Bi", "3a", 0, 0, 0], ["Sc", "3b", 0, 0, 0.5], ["B", "6c", 0, 0, 0.2438], ["O", "18f", 0.0341, 0.2937, 0.2448]], "relaxed_in": "r²SCAN", "starting_structure": "a calculated one, made by putting other elements into a structure from the Materials Project or the Crystallography Open Database and relaxing it with the learned potential PET-OMat"}, "ground_state": {"method": "r²SCAN", "program": "our DFT code", "energy_above_hull_meV_per_atom": 0, "magnetic_order": "none"}, "notes_on_the_results": {"notes": ["Aligned by the mean electrostatic potential, HSE06's valence-band top lies 0.59 eV below r²SCAN's, and its conduction-band bottom 0.35 eV above r²SCAN's, whose gap is 4.18 eV with the supercell's settings. These values leave out spin–orbit coupling, which narrows the ground state's gap by 0.79 eV. Unless it is said below, a deep level stays put while those edges move, so its depth changes by that edge's shift.", "At a charge of +2, it has 6 O at 2.13 to 2.15 Å, where Sc had 6 O at 2.11 Å. At a charge of 0, it has 6 O at 2.32 Å, where Sc had 6 O at 2.11 Å.", "The following capture's numbers are only for information, and aren't settled, since the energy of one of its two charges isn't. At a charge of +2 the defect can capture an electron from the conduction-band bottom, which frees 4.09 eV. The atoms then move, by 2.0 amu^½ Å in mass-weighted distance, and give 0.95 eV to phonons, so the emission peaks at 3.14 eV. Of that relaxation, 0.31 eV is the correction for the cell's size, mostly for the ions' polarisation beyond it. The motion and its forces are only those within the cell. By the forces that set off that motion, the phonons' mean energy is 76 meV, and so the Huang–Rhys factor is 13. That makes the band 0.63 eV wide at half its height in the cold, and 0.67 eV at 300 K. The two states' parabolas cross 2.6 eV up, which is the classical barrier to capture without light. Any error in HSE06's gap passes into these energies. This capture is at the level (+2/+1), 1.03 eV above the valence-band top and 4.09 eV below the conduction-band bottom. That isn't among the levels above, since the state at a charge of +1 misses being stable by 0.05 eV where it comes nearest. In that state, with one unpaired electron and 70% of the atoms' spin on one Bi and six O, it has 6 O at 2.25 Å, where Sc had 6 O at 2.11 Å.", "No run was made at a negative charge, since the search stops where PBEsol shows no level of the defect's own for more electrons, so such a state isn't ruled out.", "At a charge of +2, but for the move of the valence-band top to HSE06's, holes are bound hardly more deeply than in the perfect crystal, if at all, and may lie on the host. So that charge isn't counted. Whether a charge more positive than 0 is stable isn't known, since that turns on an energy that this method can't give.", "These numbers aren't settled, and are only for information. With the Fermi level at the valence-band top, the formation energy came out at −1.48 eV at a charge of +2 and −0.45 eV at +1. Counted from the valence-band top, the runs put the level (+2/0) at 0.98 eV.", "The remaining notes are on the crystal's structure and ground state.", "Without spin–orbit coupling, a wide gap in r²SCAN of an oxide of Bi is typically within about 10% of the measured edge of absorption."], "on_the_method": {"known_error": "This sort of defect wasn't checked systematically, but donors' levels deeper than 0.1 eV were 0.4 eV from measured ones on average, and anion vacancies' 0.6 eV; formation energies were 0.5 eV off for Schottky and Frenkel pairs, nearly all in halides, and a like calculation of neutral oxygen vacancies was 0.8 eV off."}}, "run_times": {"this_property": ["Our DFT code, r²SCAN single point (10 atoms, 98 k-points): 6 s on 4 vCPUs (AMD EPYC).", "Our DFT code, HSE06 single point with band energies (10 atoms, 4×4×4 k-mesh, bands at 2 k-points): 20 s on 16 vCPUs (AMD EPYC).", "Our DFT code, r²SCAN single point with band energies (10 atoms, 196 k-points, bands at 4 k-points): 7 s on 4 vCPUs (AMD EPYC).", "Our DFT code, r²SCAN DFPT Γ-point phonons, permittivity and Born charges with their ground state (10 atoms, 98 k-points, further k-points of its own for the field's response): 19 s on 16 vCPUs (AMD EPYC).", "pydefect, finite-size charge corrections, 10 runs: 2 to 3 s each on 4 vCPUs (AMD EPYC), summing to 28 s.", "Its runs, timed or not, include those on the perfect crystal, and any on an element, but not those behind its hull of competing phases."]}}